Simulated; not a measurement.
{"formula": "NiPd2Te2", "space_group": "Ibam", "property": "dilute substitutional solute", "of": {"solute": "Cu"}, "method": {"name": "r²SCAN supercell, relaxed in a fixed cell and corrected for its strain", "program": "dft", "known_error": "In pure non-magnetic metals, plain r²SCAN missed 22 measured heats of solution by 0.13 eV on average and up to 0.5, 32 changes of volume by 0.6 Å³ and up to 3.8, with transition metals' the worst, and 18 bindings with a vacancy by 0.07 eV and up to 0.2, and all three heats at saturation were 0.3 to 0.7 eV too high; no compound was checked."}, "notes": ["One atom of Cu took the place of one of Pd or Ni or Te in a supercell of 50 atoms that repeats every 10.1 Å, and the atoms were relaxed in the fixed cell. Each of three unlike sites was calculated.", "The values leave out spin–orbit coupling."], "structure": {"cell": {"a": 6.36, "b": 11.462, "c": 5.123}, "sites": [["Ni", "4a", 0, 0, 0.25], ["Pd", "8j", 0.132, 0.3953, 0], ["Te", "8j", 0.2213, 0.1441, 0]], "relaxed_in": "r²SCAN", "starting_structure": "a calculated one from the Materials Project"}, "values": {"replaces": "Pd", "heat_of_solution_from_its_element_eV": 0.45, "chemical_potential_of_the_replaced_atom_for_that_heat_from_its_element_eV": -0.42, "heat_of_solution_at_saturation_eV": 0.45, "change_of_volume_Å3_per_solute_atom": -0.3}, "ground_state": {"method": "r²SCAN", "program": "dft", "energy_above_hull_meV_per_atom": 21, "magnetic_order": "none"}, "notes_on_the_results": {"notes": ["Its heat of solution on Pd is 0.45 eV, counted from fcc Cu (space group Fm-3m). By these energies the host lies above a mixture of other phases, and so can't grow in equilibrium. The conditions that those would set stand in for its growth, and of them the one that favours the solute most is taken, with a chemical potential, counted from the element at 0 K, of −0.42 eV for Pd, in equilibrium with solid Ni₃Te₂ (structure by analogy), solid Pd₃Te₂ from OQMD and solid Ni₃Te₄ (structure by analogy). The heat would be 0.48 eV on Ni and 0.78 eV on Te, in the growth that favours each. So those differences needn't be site preferences. The Cu prefers the site of Pd to that of Ni by 0.03 eV where the host is grown poorest in Pd or Ni or Te. None of the compounds of Cu that were calculated would form first in that growth, so the heat at saturation is the same. The higher the heat at saturation, the less dissolves. The host lies 21 meV per atom above its competing phases of other formulas, and is taken as level with them for the chemical potentials, which is a convention: setting them by the host and some of those phases could move a heat by many times that much.", "With the Cu on Pd, relaxing moves the nearest atoms: 5 Te by between 0.13 Å inwards and 0.03 Å outwards; 2 Ni by 0.01 Å inwards; 3 Pd by between 0.06 Å inwards and 0.08 Å outwards. The Cu ends 0.21 Å off the site, and as nearest neighbours has 5 Te at 2.67 to 3.11 Å, 2 Ni at 2.76 Å and 3 Pd at 2.80 to 3.21 Å. By the cell's stress and the host's bulk modulus, each atom of Cu would shrink the crystal by 0.3 Å³, or 1% of a mean atom's volume. The Cu has next to no moment.", "On Ni the Cu would change the volume by +3.2 Å³, and has 2 Ni at 2.52 Å, 4 Te at 2.61 Å and 4 Pd at 2.92 Å. On Te it would change the volume by −10.4 Å³, and has 2 Ni at 2.52 Å and 5 Pd at 2.65 to 2.97 Å.", "No site between the atoms was calculated. Each cell was relaxed again after the Cu had been pushed 0.3 Å off its place, so that no symmetry could hold it. That gained no more than 0.02 eV. A lower form may still have been missed. Zero-point motion and the entropy of vibrations are left out."]}, "run_times": {"this_property": ["Choice of a supercell: 3 s on 16 vCPUs (AMD EPYC).", "r²SCAN single point, 9 runs: from 11 s (10 atoms, 750 k-points) to 6.5 min (50 atoms, 150 k-points) on 16 vCPUs, summing to 21 min.", "r²SCAN relaxation in a fixed cell, 9 runs (50 atoms, 18 k-points): from 31 s (5 steps) to 1.7 min (4 steps) on 16 vCPUs, summing to 9.4 min.", "Together these used 8.0 vCPU-hours.", "Its runs, timed or not, include those on the perfect crystal, but not any shared ones behind its elements' energies and its competing phases."]}}